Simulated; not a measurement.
{"formula": "Na3Li3MnI8", "space_group": "R-3m", "property": "refractive index and optical absorption", "method": {"name": "r²SCAN+U+rVV10 by independent particles, moved to HSE06's gap, without excitons, local fields, phonons or spin–orbit coupling", "program": "dft", "known_error": "We have no test on magnets, and in our tests on 54 other crystals with direct gaps over 1.2 eV, it missed the refractive index measured below the gap by 3% on average."}, "notes": ["In a magnet one shift for all transitions is crude, and those within an ion's own shell, which colour many such crystals, are missing. If p, d or f levels of I form a band edge, spin–orbit coupling mixes them, which can brighten a weak or forbidden transition, though not one that parity forbids, and can shrink the spread between polarisations.", "Spin–orbit coupling, which is left out, narrows the band gap by an estimated 0.08 eV, and may move the onsets by as much.", "The onsets share the error of HSE06's gap. We have no test on such salts of divalent manganese, and in our tests on ten ionic halides without moments, to which it gave 4 to 6 eV, HSE06 was 1.1 to 2.6 eV narrower than the measured band gap.", "The remaining notes are on the crystal's structure and ground state.", "In our tests on five chlorides and bromides, the gap in r²SCAN with a U was up to 1.5 eV too narrow.", "r²SCAN+U+rVV10 can choose the wrong magnetic order, or give one to a crystal that really has none."], "caution": "Some of these results are doubtful; see the notes after them.", "values": {"refractive_index_at_long_wavelengths": 1.94, "electronic_permittivity": 3.78, "refractive_index_at_589_nm": 2.0, "refractive_index_at_589_nm_by_polarisation": {"across c": 2.0, "along c": 1.99}, "birefringence_at_long_wavelengths": 0.007, "birefringence_at_589_nm": 0.009, "abbe_number": 25, "onset_of_direct_absorption_at_1_per_μm_eV": 4.56, "onset_above_band_gap_eV": 0.31, "onset_of_direct_absorption_at_10_per_μm_eV": 5.2, "direct_absorption_at_589_nm_per_μm": 0, "efficiency_of_an_ideal_solar_cell_0.5_μm_thick_by_direct_absorption_percent": 0.0}, "structure": {"cell": {"a": 8.604, "c": 21.715}, "sites": [["Na", "9d", 0.5, 0, 0.5], ["Li", "9e", 0.5, 0, 0], ["Mn", "3a", 0, 0, 0], ["I", "6c", 0, 0, 0.2558], ["I", "18h", 0.164, 0.836, 0.0761]], "relaxed_in": "r²SCAN+U+rVV10 (U = 1.7 eV on Mn)", "starting_structure": "a calculated one from the Alexandria database"}, "ground_state": {"method": "r²SCAN+U+rVV10", "program": "dft", "energy_above_hull_meV_per_atom": 9, "magnetic_order": "antiferromagnetic"}, "notes_on_the_results": {"notes": ["Every transition is moved up by 0.63 eV, which makes the least direct gap 4.25 eV, as in HSE06. That is also its band gap.", "The transition across r²SCAN+U+rVV10's least direct gap is forbidden or nearly so: its Kane energy 2|p|²/m is under 0.01 eV. The first transition at that point whose mean Kane energy is 1 eV or more lies 0.33 eV higher.", "Direct absorption that is under 1 per μm, but can still matter in a thick piece, begins at the least direct gap of 4.25 eV.", "Some polarisation reaches 1 per μm at 4.54 eV, and at 4.68 eV all of them do, a spread of 0.14 eV. By axis, it is first reached at 4.55 eV across c and 4.68 eV along c.", "Up to 11 eV, the mean ε₂, smoothed by 0.1 eV, has peaks of 9.1 at 7.4 eV and 8.1 at 8.5 eV.", "The order of its spins splits polarisations that the given structure makes alike, so the spread of the onsets is unsure, and the birefringence may owe something to that order.", "The remaining notes are on the crystal's structure and ground state.", "The spins lie 8.6 Å or more apart and hardly couple, so they would be paramagnetic at all but the lowest temperatures."]}, "run_times": {"this_property": ["HSE06 single point with band energies (30 atoms, 8 k-points, bands at 4 k-points, spin-polarised): 98 s on 32 vCPUs (Intel Xeon).", "r²SCAN+U+rVV10 single point with independent-particle optics (30 atoms, 54 k-points, 358 bands, k·p interpolation between the k-points, spin-polarised): 8.4 min on 16 vCPUs (Intel Xeon).", "r²SCAN+U+rVV10 single point with independent-particle optics (30 atoms, 54 k-points, 1 k-point for the optics, 87 empty bands, spin-polarised): 2.3 min on 16 vCPUs (Intel Xeon).", "Together these used 3.7 vCPU-hours."]}}